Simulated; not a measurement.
{"material": "amorphous Mo₇₂B₂₈", "nominal_atomic_percent": {"B": 28.0, "Mo": 72.0}, "how_its_cells_were_made": "The learned potential PET-MAD-S 1.6 cooled 6 melts of about 100 atoms (starting temperature 3700 to 4100 K) at 100 to 110 K/ps, with its pressure corrected to DFT's, to 45% of their starting temperature, and then to 300 K in a few ps. VASP, in r²SCAN at one k-point, without spin, then relaxed each glass's atoms and volume at 0 K. So fast a quench leaves more disorder than a real glass has, and the composition may really crystallise or unmix.", "cell": "Number 6 of 6. One cell's values scatter about the glass's.", "atoms_in_the_cell": {"B": 28, "Mo": 72}, "structure": {"method": "A learned potential's quench, relaxed in r²SCAN by VASP.", "cubic_cell_side_angstrom": 10.99, "positions_angstrom": {"B": [[8.51, 3.67, 5.65], [5.89, 0.13, 0.15], [0.33, 6.43, 5.09], [4.05, 5.05, 7.09], [4.97, 6.39, 2.02], [8.11, 0.81, 2.84], [2.87, 5.99, 10.63], [0.13, 8.06, 8.84], [5.19, 8.14, 1.66], [7.93, 4.67, 0.86], [8.97, 8.35, 1.92], [1.18, 4.91, 5.38], [4.82, 3.06, 4.93], [3.14, 0.51, 2.0], [6.11, 9.25, 6.01], [2.61, 2.57, 8.29], [8.08, 8.5, 3.47], [10.64, 3.9, 8.79], [6.37, 3.21, 7.79], [1.11, 6.79, 8.13], [2.15, 10.39, 5.27], [10.89, 0.67, 7.89], [5.95, 2.74, 2.35], [7.51, 3.75, 10.39], [8.73, 7.82, 0.27], [0.1, 0.69, 10.89], [9.67, 9.24, 5.04], [5.36, 10.36, 4.82]], "Mo": [[3.26, 4.78, 1.71], [7.22, 6.76, 1.85], [8.39, 3.9, 8.35], [4.09, 9.85, 0.57], [8.88, 8.47, 9.02], [9.86, 7.28, 3.74], [10.21, 4.45, 4.36], [4.84, 6.78, 10.77], [3.67, 1.03, 9.5], [5.31, 6.73, 6.09], [10.01, 1.42, 1.6], [5.6, 4.77, 3.46], [7.84, 5.8, 4.5], [9.68, 3.61, 10.98], [2.76, 7.53, 1.53], [7.69, 6.13, 10.18], [7.96, 8.08, 5.85], [9.76, 5.73, 1.55], [1.39, 2.7, 5.22], [6.06, 2.22, 9.55], [5.48, 0.4, 2.71], [10.47, 7.91, 6.7], [0.06, 7.94, 1.19], [1.27, 5.89, 3.08], [0.01, 10.84, 5.72], [1.07, 4.95, 0.05], [5.69, 5.0, 8.75], [6.61, 2.03, 4.41], [0.31, 10.18, 9.37], [1.71, 8.99, 7.38], [7.2, 9.78, 1.85], [7.39, 1.68, 0.81], [7.18, 10.83, 9.23], [9.27, 10.14, 0.19], [1.69, 4.5, 7.78], [9.56, 1.75, 4.43], [0.9, 2.17, 9.37], [3.86, 9.07, 6.05], [10.35, 6.11, 9.46], [3.36, 4.58, 5.05], [7.66, 10.52, 4.72], [8.01, 6.26, 7.51], [6.3, 4.33, 6.04], [3.93, 9.51, 8.94], [9.89, 10.12, 2.99], [1.79, 2.03, 0.83], [9.27, 1.43, 9.41], [7.6, 1.76, 6.82], [1.11, 8.62, 4.24], [2.2, 0.61, 7.3], [3.48, 3.9, 9.91], [10.38, 2.51, 6.87], [1.31, 0.7, 3.44], [4.35, 2.73, 7.13], [1.31, 10.23, 1.17], [6.5, 8.79, 10.61], [3.43, 9.72, 3.4], [3.8, 0.97, 5.09], [3.51, 6.75, 8.42], [5.51, 0.08, 7.09], [5.9, 8.33, 3.91], [8.96, 10.52, 7.26], [6.04, 8.1, 8.18], [2.26, 6.73, 6.08], [4.47, 1.98, 0.76], [1.93, 7.98, 10.12], [3.54, 2.63, 3.11], [5.83, 4.36, 0.77], [10.38, 5.27, 6.84], [0.46, 3.36, 2.48], [3.68, 7.01, 3.82], [8.19, 3.53, 2.74]]}}, "density": {"method": "The volume that VASP's r²SCAN gave after the learned potential's quench.", "known_error": "Against 31 measured amorphous metals it was 3% high on average, and its root-mean-square error in a change was 9%.", "g_per_cm3": 9.02}, "resistivity": {"method": "Calculated by the Kubo–Greenwood formula, in r²SCAN without spin, by our plane-wave PAW DFT code, at 500 eV on a shifted 3×3×3 mesh. The formula's delta function is broadened to a half-width of 0.1 eV at 1/e of its height. The conductivity is averaged over the axes. The structure is VASP's relaxed one, with no thermal motion, so the temperature enters only by the Fermi function. Spin–orbit coupling, localisation beyond the cell, and a real sample's impurities, voids and surfaces are left out.", "known_error": "It narrowly missed our bar on 93 measured amorphous metals with under 40% of Mn, Fe and Co. It was about 10% low on average, and the root-mean-square error of the logarithm was 26% (32% among films), against 53% for one constant. By a split made afterwards, the 71 that are based on transition metals give 21% against 28%, with 83% of clearly different pairs in the right order, where our bar is 85%. All ten that measure over 300 µΩ cm came out at 0.4 to 0.7 of that. Only one of the 93 held nitrogen, and none was a boride or phosphide of an early transition metal.", "cautions": ["Some of these results are doubtful; see the notes after them."], "at_300_k_microohm_cm": 142.0, "at_other_broadenings_microohm_cm": {"0.05 eV": 152.0, "0.2 eV": 135.0, "0.4 eV": 126.0}, "notes_on_the_results": {"cautions": ["In this cell, the program found no broadening at which the conductivity is level at 300 K.", "Among the checked alloys that were calculated at 100 to 200 µΩ cm, one constant did as well as this method (22%), so a small difference from another such alloy may not be real."]}}, "density_of_states": {"method": "Our sums over the same levels, in r²SCAN without spin, by our plane-wave PAW DFT code, each broadened by exp(−x²/s²) with s = 0.15 eV, and counting both spins.", "known_error": "It wasn't checked against measurements. A measured Sommerfeld coefficient is larger than the bare one, by the electrons' coupling to vibrations and spins.", "at_the_fermi_level_per_ev_and_atom": 0.56}, "run_times": ["r²SCAN ground state and Kubo–Greenwood sums in our DFT code (100 atoms): 163 s on 16 vCPUs (AMD EPYC)."]}